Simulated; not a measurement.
{"material": "amorphous Si₆₅Sr₃₅ oxynitride with 36% N", "family": "silicate glasses and oxynitrides", "design": {"base": "Si", "second": "Sr", "second_percent": 35, "third": null, "third_percent": 0, "fourth": null, "fourth_percent": 0, "nitrogen": 36}, "nominal_atomic_percent": {"N": 20.99, "O": 37.31, "Si": 27.1, "Sr": 14.59}, "method": "One cell of this glass, which learned potentials quenched from the melt and DFT then relaxed. One cell's values scatter about the glass's. Springs kept the hot anions from pairing. So fast a quench leaves more disorder than a real glass has, and the composition may really crystallise or unmix. VASP then calculated the cells in r²SCAN+rVV10 at one k-point, without spin. A cell counts as relaxed if no force is over 0.15 eV/Å. A learned potential proposes how the ions follow a strain or a field, and directions in which it slides are pinned. That can leave one cell's modulus a fifth too high. The moduli are Voigt's averages, an upper bound. Neighbours are counted within 1.32 times the cation's usual distance to its three nearest anions, and their means are over the cations. The mean bond length averages each kind of bond's median. The formation energy is from the elements' crystals and molecules, whose runs had their own cutoff and k-meshes, with no correction. The electrons' responses are plain r²SCAN's. The spectrum is of independent electrons on a finer mesh, with the empty bands raised by HSE06's shift. Tauc's line is fitted where α is 30,000 to 200,000 per cm, and no gap is given where it ends well below the cells' lowest transitions. The index is at 633 nm, from ε∞ in a finite field, with that spectrum's dispersion.", "check_against_measurements": {"summary": "Against measurements on dense films and bulk glasses of oxides and oxynitrides, this method's mean error, and its root-mean-square error in a change, were: density 1% low and 5% (45 cases); Young's modulus 18% low and 21% (29 cases); index 1% high and 3% (34 cases); dielectric constant κ 3% low and 37% (76 cases); Tauc gap 13% low and 23% (31 cases, and 1 with no value). Over amorphous materials of all sorts, they were 1% high and 2% for 50 bond lengths, and 1% high and 13% for 53 coordination numbers. No formation energy or thermal conductivity was compared.", "properties": {"density": {"bar": "met", "least_change_taken_as_resolved": "12%"}, "Young's modulus": {"bar": "missed, with an error in a change of 21% (23% among films), against a bar of 11% and 64% for predicting no change", "least_change_taken_as_resolved": "26%"}, "refractive index": {"bar": "missed, with an error in a change of 4.1% among films, against a bar of 3.5% and 19% for predicting no change", "least_change_taken_as_resolved": "7%"}, "dielectric constant κ": {"bar": "missed, with an error in a change of 37% (45% among films), against a bar of 15% and 90% for predicting no change", "least_change_taken_as_resolved": "45%"}, "Tauc gap": {"bar": "missed, with an error in a change of 23%, against a bar of 9% and 39% for predicting no change", "least_change_taken_as_resolved": "26%"}, "mean bond length": {"bar": "missed, with an error in a change of 2.7% among films, against a bar of 2% and 22% for predicting no change", "least_change_taken_as_resolved": "4%"}, "mean coordination number": {"bar": "missed, with an error in a change of 13% (15% among films), against a bar of 10% and 69% for predicting no change", "least_change_taken_as_resolved": "17%"}}}, "atoms_in_the_cell": {"N": 20, "O": 36, "Si": 26, "Sr": 14}, "density_g_per_cm3": 3.48, "youngs_modulus_gpa": 86.224, "mean_coordination": 5.075, "mean_bond_length_angstrom": 2.156, "formation_energy_ev_per_atom": -2.455, "static_dielectric_constant": 9.794, "refractive_index": 1.756, "tauc_gap_ev": 5.411, "bulk_modulus_gpa": 68.239, "shear_modulus_gpa": 33.435, "electronic_dielectric_constant": 3.017, "hse06_gap_between_levels_at_gamma_ev": 4.791, "failures": [], "structure_from_the_learned_potential": {"cubic_cell_side_angstrom": 11.051, "positions_angstrom": {"N": [[10.587, 4.48, 2.384], [5.272, 0.824, 2.606], [5.914, 0.722, 11.046], [10.382, 7.114, 1.177], [3.501, 0.186, 0.098], [8.024, 0.623, 1.858], [4.033, 2.716, 9.668], [8.161, 2.618, 10.886], [1.719, 5.622, 0.824], [4.387, 5.481, 9.506], [2.108, 3.301, 5.411], [5.164, 9.315, 1.639], [8.577, 1.961, 8.096], [10.502, 0.031, 8.01], [6.243, 4.023, 1.341], [8.047, 10.227, 6.954], [8.87, 6.318, 3.437], [3.845, 7.085, 2.837], [10.739, 1.989, 10.02], [1.73, 10.951, 8.831]], "O": [[1.055, 2.295, 7.698], [1.078, 8.19, 10.912], [1.453, 8.551, 2.422], [7.171, 2.53, 3.643], [8.982, 6.851, 7.464], [2.802, 1.377, 3.621], [4.972, 1.47, 5.24], [1.289, 10.781, 6.059], [6.387, 6.285, 7.742], [6.422, 5.031, 3.955], [6.197, 7.482, 10.0], [7.25, 10.868, 4.253], [8.525, 0.247, 10.282], [7.251, 6.979, 5.468], [7.093, 4.863, 9.817], [0.296, 1.952, 3.68], [4.453, 0.141, 8.82], [4.658, 3.292, 3.381], [4.761, 8.987, 4.47], [8.092, 4.611, 6.437], [0.097, 6.177, 9.581], [8.601, 5.216, 0.774], [9.197, 0.952, 5.613], [6.51, 7.569, 3.062], [10.558, 9.937, 1.485], [9.468, 9.473, 4.533], [0.524, 8.59, 7.491], [0.102, 4.64, 6.666], [3.447, 8.846, 9.462], [2.194, 8.342, 4.748], [2.487, 4.444, 7.899], [4.861, 3.756, 7.253], [2.059, 3.693, 2.685], [3.709, 9.7, 6.695], [1.366, 6.141, 3.56], [3.845, 7.136, 6.334]], "Si": [[7.525, 1.044, 0.319], [9.561, 5.776, 1.994], [7.469, 4.167, 0.223], [1.739, 2.627, 3.943], [7.302, 6.442, 3.933], [7.694, 6.132, 6.797], [0.832, 10.177, 7.45], [4.028, 4.049, 8.609], [0.562, 6.541, 0.005], [0.289, 8.581, 1.267], [4.407, 1.66, 3.78], [5.015, 8.323, 2.994], [4.568, 1.225, 10.101], [4.894, 10.896, 1.175], [0.519, 1.187, 8.813], [1.12, 5.01, 2.3], [2.314, 7.47, 3.329], [3.64, 8.559, 5.605], [5.99, 6.034, 9.333], [6.203, 3.74, 2.949], [3.133, 10.397, 9.644], [9.091, 1.728, 9.677], [9.06, 0.563, 7.277], [8.455, 10.482, 5.304], [1.401, 3.694, 6.878], [6.942, 0.925, 3.08]], "Sr": [[3.232, 1.039, 6.785], [10.462, 7.329, 5.478], [4.024, 7.478, 0.251], [9.742, 3.619, 4.773], [3.757, 3.99, 0.761], [4.08, 5.023, 5.261], [2.285, 6.969, 8.29], [0.674, 10.566, 3.859], [9.656, 4.569, 8.591], [8.291, 9.133, 2.187], [6.713, 2.549, 6.532], [9.548, 8.704, 8.948], [10.338, 2.048, 1.43], [5.702, 9.06, 7.97]]}}, "structure_relaxed_by_dft": {"cubic_cell_side_angstrom": 11.031, "positions_angstrom": {"N": [[10.551, 4.459, 2.354], [5.264, 0.828, 2.605], [5.902, 0.747, 0.008], [10.347, 7.112, 1.16], [3.497, 0.183, 0.093], [8.014, 0.628, 1.86], [4.01, 2.71, 9.635], [8.159, 2.622, 10.865], [1.711, 5.612, 0.822], [4.374, 5.476, 9.491], [2.132, 3.303, 5.404], [5.159, 9.304, 1.642], [8.579, 1.966, 8.07], [10.493, 0.031, 7.983], [6.216, 3.997, 1.332], [8.037, 10.199, 6.945], [8.858, 6.311, 3.434], [3.834, 7.071, 2.839], [10.732, 1.995, 9.999], [1.735, 10.929, 8.806]], "O": [[1.06, 2.306, 7.681], [1.081, 8.181, 10.882], [1.43, 8.524, 2.422], [7.159, 2.529, 3.65], [8.965, 6.846, 7.462], [2.792, 1.359, 3.633], [4.974, 1.458, 5.243], [1.301, 10.778, 6.037], [6.361, 6.293, 7.731], [6.405, 5.029, 3.948], [6.204, 7.464, 10.006], [7.234, 10.822, 4.236], [8.512, 0.251, 10.26], [7.227, 6.987, 5.461], [7.072, 4.84, 9.785], [0.29, 1.949, 3.697], [4.461, 0.138, 8.801], [4.64, 3.286, 3.39], [4.747, 8.975, 4.474], [8.069, 4.615, 6.425], [0.094, 6.179, 9.548], [8.566, 5.231, 0.761], [9.173, 0.942, 5.588], [6.495, 7.559, 3.05], [10.543, 9.943, 1.473], [9.457, 9.436, 4.519], [0.531, 8.569, 7.466], [0.099, 4.647, 6.634], [3.453, 8.821, 9.446], [2.175, 8.326, 4.744], [2.482, 4.45, 7.882], [4.855, 3.757, 7.233], [2.05, 3.671, 2.675], [3.686, 9.69, 6.704], [1.352, 6.115, 3.559], [3.825, 7.127, 6.337]], "Si": [[7.517, 1.052, 0.322], [9.532, 5.768, 1.984], [7.451, 4.159, 0.222], [1.739, 2.622, 3.945], [7.29, 6.439, 3.926], [7.67, 6.139, 6.788], [0.843, 10.16, 7.427], [4.016, 4.051, 8.588], [0.555, 6.529, 0.002], [0.28, 8.572, 1.254], [4.399, 1.65, 3.784], [5.002, 8.31, 2.994], [4.568, 1.228, 10.078], [4.884, 10.881, 1.178], [0.526, 1.19, 8.79], [1.105, 4.989, 2.289], [2.299, 7.446, 3.325], [3.618, 8.554, 5.605], [5.977, 6.021, 9.323], [6.185, 3.733, 2.947], [3.131, 10.374, 9.621], [9.085, 1.735, 9.656], [9.044, 0.558, 7.26], [8.434, 10.441, 5.294], [1.4, 3.7, 6.855], [6.932, 0.92, 3.081]], "Sr": [[3.231, 1.056, 6.782], [10.477, 7.277, 5.473], [4.02, 7.458, 0.26], [9.692, 3.566, 4.754], [3.732, 3.959, 0.759], [4.074, 5.032, 5.251], [2.278, 6.96, 8.281], [0.673, 10.543, 3.858], [9.641, 4.563, 8.572], [8.275, 9.123, 2.201], [6.708, 2.56, 6.519], [9.561, 8.669, 8.948], [10.356, 1.979, 1.428], [5.696, 9.023, 7.954]]}}, "run_times": ["melt and quench on the learned potential PET-MAD-S 1.6 (with VASP's single points, to correct its pressure), 6 runs (96 to 103 atoms): 5,658 to 7,121 s each on 4 vCPUs (AMD EPYC).", "r²SCAN+rVV10 relaxation in VASP, 6 runs (96 to 103 atoms): 262 to 3,908 s each on 16 vCPUs (AMD EPYC, Intel Xeon).", "r²SCAN response to a field in VASP, 4 runs (96 to 103 atoms): 824 to 1,722 s each on 16 vCPUs (AMD EPYC, Intel Xeon).", "r²SCAN+rVV10 force constants in VASP, 4 runs (96 to 103 atoms): 535 to 687 s each on 16 vCPUs (AMD EPYC).", "r²SCAN+rVV10 elastic constants in VASP, 6 runs (96 to 103 atoms): 642 to 1,320 s each on 16 vCPUs (AMD EPYC, Intel Xeon).", "HSE06 levels in VASP, 4 runs (96 to 103 atoms): 128 to 265 s each on 16 vCPUs (AMD EPYC, Intel Xeon).", "r²SCAN optical spectrum in VASP, 4 runs (96 to 103 atoms): 468 to 944 s each on 16 vCPUs (AMD EPYC)."]}